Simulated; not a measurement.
{"step": "Si2H6* + F* → SiH3SiH2* + HF*", "face": "hexagonal MoSi₂(10-11)", "about": "Part of a network of reactions for the thermal atomic layer deposition of MoSi2 on itself. The slab was cut from the crystal at rev-vdW-DF2's lattice (a = 4.612, c = 6.600 Å), and is 6.8 Å thick, with its lowest 45% of atoms held and Si outermost. In rev-vdW-DF2 it had the lowest surface energy, by only 0.7%, of 24 endings of 6 low-index faces that aren't polar, each in its smallest cell, at chemical potentials midway between those of the film's equilibria with its two neighbouring solids. In rev-vdW-DF2's tests of this slab with Cl, CO and an adatom, a finer k-mesh than the energies' moved an energy of adsorption by up to 0.02 eV (1.5%), a wider cell (where the site was the same) by 0.02 eV (1.3%), and more held layers by 0.03 eV (2.0%), where the percentages are of those energies' mean size. The solid MoSi2 of a cycle's reactions is the usual form, against which this one's static energy is +0.028 eV an atom in rev-vdW-DF2. The film is taken to be this form of the crystal, though it may grow in another, or be amorphous.", "method": "Plane-wave PAW DFT in our DFT code. rev-vdW-DF2 made the structures and vibrations, from starts that learned potentials proposed, and r²SCAN+rVV10, optB88-vdW and RPBE are single points on those structures. optB88-vdW is close kin to rev-vdW-DF2, so their agreement shows little, and RPBE has no dispersion, so it binds large fragments too weakly. A star marks what is adsorbed. Each fragment is alone in its cell on a clean face, where a film that grows is crowded and rough. Energies are electronic, with no zero-point energy unless they say so. The slab is Mo18Si42, with its lowest 27 atoms held, in a cell of 1.07 nm² by 25 Å, with a dipole correction. Its k-mesh is 2×2 shifted for structures and 3×3 for energies, which are extrapolated from a Gaussian smearing of 0.2 eV. Each energy had a search for lower electronic states. rev-vdW-DF2's also tested for a magnet, and the other methods have spin only where it found one. Wavenumbers are with the slab held still, so by the reduced mass the stretch of a bond to one of its atoms is too low, by up to about half where that atom is much the lighter. Reactants and products are each at their lowest found, and apart, from runs that aren't among those timed here. For a metal complex that any cycle doses, a whole silane, H2, O2, O3 and N2O, that is only among the forms in which it lands from the gas. Atoms count as bonded within 1.22 times the sum of their covalent radii plus 0.1 Å, and hollows of different stacking aren't told apart.", "search": "The learned potential PET-MAD began 18 scans and 40 guesses with the bonds half made, and refined the lowest, which it also tried at 24 other places. Another learned potential climbed from 32 copies of the lowest tops. DFT tried 4 of the lowest paths, and a lower one may exist. Moves between sites and conformers are taken to be faster than the step. One calculator jumped between all these structures, which is the likely cause of any warning on its trajectory's energy.", "known_errors": ["Against 15 barriers of small molecules on Ru, Rh, Ir and NiAl, derived from measurements (three are those of functionals that match molecular beams, one of them RPBE), the mean absolute error was 0.41 eV (46% of the mean size) in rev-vdW-DF2, 0.50 (55%) in r²SCAN+rVV10, 0.35 (39%) in optB88-vdW and 0.16 (18%) in RPBE. On average rev-vdW-DF2 put the 7 from the gas 0.56 eV (77%) too low, the 5 splittings on the surface 0.29 eV (31%) too low and the 3 recombinations 0.28 eV (22%) too high. In rev-vdW-DF2, 29 differences between them of over 0.2 eV (0.87 on average) were 58% off, and 86% had the right sign. So rev-vdW-DF2 missed our pass mark (0.2 eV and 25%, with differences under 50% off and 85% right in sign). RPBE met it. Trends between faces are barely tested. No measured case had a halogen, a precursor or a large ligand, or was on Mo or a silicide.", "A random 162 steps were searched again on PET-MAD alone, about three times as hard and from another seed. In rev-vdW-DF2 its top was over 0.1 eV lower (about 14% of a typical barrier) in 24, and that much higher in 11. Only 10 of the lower ones were converged saddles that lead to the products, and those were at most 0.5 eV lower.", "As a test of the program alone, VASP made r²SCAN+rVV10 single points on the same structures for 1099 steps of smaller fragments without spin. Its barriers differed from our DFT code's by a mean 0.004 eV (0.6% of their mean size), and by at most 0.03."], "outcome": "The top is a saddle that was converged on DFT's forces, with a negative curvature along its mode. DFT relaxations from its two sides gave the structures before and after it. Those could stop at 0.05 eV/Å, so either may be a shelf and no true minimum.", "top_above_the_reactants_eV": {"rev-vdW-DF2": 1.59, "r²SCAN+rVV10": 1.62, "optB88-vdW": 1.77, "RPBE": 1.69, "range": "0.18 eV, 11% of their mean size (0.18 eV without RPBE)"}, "reaction_energy_eV": {"rev-vdW-DF2": 0.28, "r²SCAN+rVV10": 0.21, "optB88-vdW": 0.59, "RPBE": 0.57, "range": "0.38 eV, 92% of their mean size (0.38 eV without RPBE)", "signs": "agree"}, "rates": {"about": "By transition-state theory, at kT/h over the highest in free energy of the top and the two sides, with no tunnelling, diffusion or count of equivalent paths. Where two fragments meet, a constant is per site, and is to be multiplied by both coverages. The adsorbate's atoms vibrate harmonically on a rigid slab, with imaginary modes and those under 50 cm⁻¹ raised to that, which understates the entropy of what is loosely bound.", "°C": [200, 300, 400], "forward": {"rev-vdW-DF2_zero_point_change_to_the_top_eV": -0.09, "rev-vdW-DF2_prefactor_over_the_top_at_300_°C_per_s": "6.2e+11", "log10_rate_constant_per_s": {"rev-vdW-DF2": [-4.2, -1.4, 0.6], "r²SCAN+rVV10": [-4.5, -1.6, 0.4], "optB88-vdW": [-6.1, -2.9, -0.7], "RPBE": [-5.3, -2.3, -0.1], "range": [1.9, 1.5, 1.3], "range_without_RPBE": [1.9, 1.5, 1.3]}}, "backward": {"rev-vdW-DF2_zero_point_change_to_the_top_eV": -0.06, "rev-vdW-DF2_prefactor_over_the_top_at_300_°C_per_s": "1.3e+13", "log10_rate_constant_per_s": {"rev-vdW-DF2": [-0.3, 2.1, 3.7], "r²SCAN+rVV10": [-1.4, 1.2, 3.0], "optB88-vdW": [1.2, 3.3, 4.8], "RPBE": [1.8, 3.8, 5.2], "range": [3.2, 2.6, 2.2], "range_without_RPBE": [2.6, 2.1, 1.8]}}}, "in_rev-vdW-DF2": {"apart": {"Si2H6*": "no bond to the slab", "F*": "F to 1 Si", "HF*": "no bond to the slab", "SiH3SiH2*": "Si to 1 Si; Si to 1 Mo and 1 Si; H to 1 Mo and 1 Si; H to 1 Si"}, "along_the_path": {"before": {"eV_against_the_top_on_the_structures_mesh": -1.14, "parting_Si5–H8_Å": 1.5, "forming_H8–F9_Å": 2.75, "bonded": "F to 1 Si"}, "top": {"eV_against_the_top_on_the_structures_mesh": 0.0, "parting_Si5–H8_Å": 1.95, "forming_H8–F9_Å": 1.17, "bonded": "Si to 1 Si; F to 1 Si"}, "after": {"eV_against_the_top_on_the_structures_mesh": -0.96, "parting_Si5–H8_Å": 4.34, "forming_H8–F9_Å": 0.95, "bonded": "Si to 1 Si"}}, "at_the_top": {"bonds_to_the_slab_Å": {"Si5–Si(s)": [2.51], "F9–Si(s)": [1.91]}, "own_bonds_Å": {"Si1–H2": 1.49, "Si1–H3": 1.5, "Si1–H4": 1.49, "Si1–Si5": 2.35, "Si5–H6": 1.49, "Si5–H7": 1.5, "H8–F9": 1.17}, "bader_charge_e": -0.34, "bader_charges_e": {"Si1": 2.06, "H2": -0.64, "H3": -0.64, "H4": -0.64, "Si5": 1.22, "H6": -0.62, "H7": -0.61, "H8": 0.31, "F9": -0.77}, "work_function_eV": {"clean": 5.07, "with_it": 4.58}, "largest_move_of_a_slab_atom_Å": 0.45, "wavenumbers_cm-1": "714i 40 44 82 102 111 118 200 287 318 411 427 480 545 592 644 739 833 867 900 906 964 2097 2138 2151 2156 2162", "structure_Å": "Si1 0.00 0.00 3.05; H2 1.47 0.04 2.78; H3 -0.24 0.13 4.52; H4 -0.68 1.12 2.33; Si5 -0.81 -2.08 2.32; H6 -2.27 -2.13 2.02; H7 -0.52 -3.13 3.35; H8 0.58 -3.17 1.50; F9 1.53 -3.82 1.67; Si(s) -0.08 -2.06 -0.08; Si(s) 2.20 -4.22 -0.07"}}, "notes": ["Si2H6* is taken as it lands from the gas, with no full bond from its Si to the slab. A form with one may be much lower, and may be the one in which it lands on another face."], "run_times": ["a search for a fragment's poses with the learned potential PET-MAD (68 atoms): 454 s on 16 vCPUs (Intel Xeon).", "a search for a step's saddles with the learned potential PET-MAD (69 atoms): 1,668 s on 16 vCPUs (Intel Xeon).", "rev-vdW-DF2 search for a saddle and its ends in our DFT code, with the learned potential PET-MAD choosing the steps, 2 runs (69 atoms): 382 to 761 s each on 16 vCPUs (AMD EPYC, Intel Xeon).", "rev-vdW-DF2 relaxation of a slab in our DFT code (60 atoms): 35 s on 16 vCPUs (Intel Xeon).", "rev-vdW-DF2 single point on a slab in our DFT code, with a search for lower electronic states, 3 runs (60 to 69 atoms): 21 to 179 s each on 16 vCPUs (AMD EPYC, Intel Xeon).", "r²SCAN+rVV10 single point on a slab in our DFT code, with a search for lower electronic states, 2 runs (60 to 69 atoms): 94 to 131 s each on 16 vCPUs (Intel Xeon).", "optB88-vdW single point on a slab in our DFT code, with a search for lower electronic states, 2 runs (60 to 69 atoms): 38 to 57 s each on 16 vCPUs (Intel Xeon).", "RPBE single point on a slab in our DFT code, with a search for lower electronic states, 2 runs (60 to 69 atoms): 20 to 33 s each on 16 vCPUs (AMD EPYC, Intel Xeon).", "searches for saddles and their ends with a learned potential, and not DFT (69 atoms): 29 s on one shared H100.", "rev-vdW-DF2 force constants of an adsorbate by finite differences in our DFT code, 2 runs (69 atoms): 267 to 933 s each on 16 vCPUs (Intel Xeon)."]}